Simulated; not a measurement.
{"formula": "K2LiTiAs2", "space_group": "Ibam", "property": "electric field gradients and quadrupole couplings", "method": {"name": "r²SCAN+rVV10", "program": "dft", "known_error": "In our tests on 74 crystals, none a known magnet or with a U, 83 quadrupole couplings lay typically 10% from the measured ones, but small ones can be far off, and in four salts with nearly degenerate d orbitals Fe's Mössbauer splittings were mostly 1.6 to 3 times too large."}, "notes": ["The gradients are for atoms at rest. Vzz is the tensor's principal value of largest size. A coupling is the size of eQVzz/h, for the isotope's tabulated quadrupole moment Q (Stone, IAEA, INDC(NDS)-0833, 2021).", "The gradients are those of the magnetic state, whose order, uneven filling of the orbitals or slight distortion can give a site a gradient or an asymmetry that the structure's symmetry forbids. Where it makes a site's atoms differ, the largest is given. An NQR line leaves out the hyperfine field of that order, which would split it.", "The remaining notes are on the crystal's structure and ground state.", "Without a U, the gap in r²SCAN+rVV10 of a compound with moments on an open d shell can be several times too narrow.", "r²SCAN+rVV10 can choose the wrong magnetic order, or give one to a crystal that really has none."], "caution": "Some of these results are doubtful; see the notes after them.", "values": {"sites": {"K": {"Vzz_1e21_V_per_m2": -0.34, "asymmetry": 0.02, "isotope": "39K", "quadrupole_coupling_size_MHz": 0.49, "highest_NQR_line_MHz": 0.245}, "Li": {"Vzz_1e21_V_per_m2": 0.104, "asymmetry": 0.98, "isotope": "7Li", "quadrupole_coupling_size_MHz": 0.1, "highest_NQR_line_MHz": 0.058}, "Ti": {"Vzz_1e21_V_per_m2": -3.82, "asymmetry": 0.69, "isotope": "49Ti", "quadrupole_coupling_size_MHz": 22.8, "highest_NQR_line_MHz": 4.64}, "As": {"Vzz_1e21_V_per_m2": 7.47, "asymmetry": 0.36, "Vzz_axis": "at 88° to its shortest bond (to Ti)", "isotope": "75As", "quadrupole_coupling_size_MHz": 56.2, "highest_NQR_line_MHz": 28.7}}}, "structure": {"cell": {"a": 6.416, "b": 14.919, "c": 6.313}, "sites": [["K", "8j", 0.2194, 0.1774, 0], ["Li", "4a", 0, 0, 0.25], ["Ti", "4b", 0.5, 0, 0.25], ["As", "8j", 0.2282, 0.4084, 0]], "relaxed_in": "r²SCAN+rVV10", "starting_structure": "a calculated one, made by putting other elements into a structure from the Materials Project or the Crystallography Open Database and relaxing it with the learned potential PET-OMat"}, "ground_state": {"method": "r²SCAN+rVV10", "program": "dft", "energy_above_hull_meV_per_atom": 0, "magnetic_order": "antiferromagnetic"}, "notes_on_the_results": {"notes": ["By Löwdin's projections, As's p orbital along the axis of Vzz holds 1.51 electrons, and the two across it 1.50 each on average. These counts move charge from anions to cations, so they compare only between sites with like neighbours, and to about 0.03 electron. In our tests an imbalance of under 0.2 electron followed the gradient poorly.", "Where the asymmetry is near 1, Vzz's sign and axis say little."]}, "run_times": {"this_property": ["r²SCAN+rVV10 single point with electric field gradients (24 atoms, 64 k-points, spin-polarised): 70 s on 16 vCPUs (Intel Xeon).", "r²SCAN+rVV10 single point (24 atoms, 64 k-points, spin-polarised): 54 s on 16 vCPUs (AMD EPYC).", "Together these used 33 vCPU-minutes."]}}